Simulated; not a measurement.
{"series": "dissociative adsorption, as the face changes (reaction: SiH₂Br₂(g) → SiH₂Br* + Br*; crystal: Ge; cover of the other sites: H)", "what_changes": "the face", "about": "These values are gathered from the members' own records, and the series may have further members that aren't given here. A pair of members is compared in the methods that have both. The methods disagree on it if two put it in opposite orders, each by more than any stated margin, and it's otherwise too close to tell if one is within that margin. Signs are counted likewise. A percentage is null where the mean size is within the margin. Agreement between methods doesn't show that they're right.", "quantities": [{"quantity": "the barrier from the lowest earlier minimum on the surface to the saddle, in eV", "methods_and_checks": ["Plane-wave PAW DFT on slabs in the DFT code, with no zero-point terms. A learned potential proposed the structures, r²SCAN+rVV10 converged them, and any other method is a single point on those. This sort of step missed our check against measurements. Against 3 measured activation energies of hydrides' and HCl's sticking on Si(001) and Ge(001), with zero-point terms added and the lowest of our mechanisms for each, r²SCAN+rVV10 was off by 0.33 eV on average (98% of their mean size), and too low in each. On the same structures the error was 0.26 eV (77%) in HSE06-D3(BJ), 0.21 eV (62%) in rev-vdW-DF2, 0.19 eV (57%) in RPBE. An apparent activation energy of sticking is only a rough measure of the saddle's energy from the gas. RPBE has no dispersion term, so can put a state that dispersion binds, as it does a large adsorbed molecule, far too high. The methods' agreement is therefore also counted without it. A value “on a cluster” is a hybrid's on the slab, corrected to the named method on a cluster that is cut from it, and so isn't independent of that hybrid's."], "members": [{"member": "(001)-2×1, at the two atoms of one dimer (bare Ge and bare Ge)", "note": "Its own record lists a doubt.", "r²SCAN+rVV10": 0.16, "HSE06-D3(BJ)": 0.16, "rev-vdW-DF2": 0.26, "RPBE": 0.29, "ωB97M-V on a cluster": 0.29}, {"member": "(110), at two bonded surface atoms (bare Ge and bare Ge)", "r²SCAN+rVV10": 0.25, "HSE06-D3(BJ)": 0.25, "rev-vdW-DF2": 0.36, "RPBE": 0.4, "ωB97M-V on a cluster": 0.36}], "agreement": {"margin": 0.03, "all methods but RPBE and ωB97M-V on a cluster": {"on_each_member's_sign": {"agree": 2, "disagree": 0}, "on_each_pair's_order": {"agree": 1, "disagree": 0}}, "all methods": {"on_each_member's_sign": {"agree": 2, "disagree": 0}, "on_each_pair's_order": {"agree": 1, "disagree": 0}}, "HSE06-D3(BJ) against r²SCAN+rVV10": {"on_each_member's_sign": {"agree": 2, "disagree": 0}, "on_each_pair's_order": {"agree": 1, "disagree": 0}, "mean_difference": 0.0, "mean_absolute_difference_as_percent_of_the_mean_size": 0.0, "mean_absolute_difference_in_changes_between_members_as_percent_of_their_mean_size": 0.0}, "rev-vdW-DF2 against r²SCAN+rVV10": {"on_each_member's_sign": {"agree": 2, "disagree": 0}, "on_each_pair's_order": {"agree": 1, "disagree": 0}, "mean_difference": 0.105, "mean_absolute_difference_as_percent_of_the_mean_size": 51.2, "mean_absolute_difference_in_changes_between_members_as_percent_of_their_mean_size": 11.1}, "RPBE against r²SCAN+rVV10": {"on_each_member's_sign": {"agree": 2, "disagree": 0}, "on_each_pair's_order": {"agree": 1, "disagree": 0}, "mean_difference": 0.14, "mean_absolute_difference_as_percent_of_the_mean_size": 68.3, "mean_absolute_difference_in_changes_between_members_as_percent_of_their_mean_size": 22.2}, "ωB97M-V on a cluster against r²SCAN+rVV10": {"on_each_member's_sign": {"agree": 2, "disagree": 0}, "on_each_pair's_order": {"agree": 1, "disagree": 0}, "mean_difference": 0.12, "mean_absolute_difference_as_percent_of_the_mean_size": 58.5, "mean_absolute_difference_in_changes_between_members_as_percent_of_their_mean_size": 22.2}}}, {"quantity": "the largest rise on the whole way from the reactants to the products, any desorption included, in eV", "methods_and_checks": ["Plane-wave PAW DFT on slabs in the DFT code, with no zero-point terms. A learned potential proposed the structures, r²SCAN+rVV10 converged them, and any other method is a single point on those. This sort of step missed our check against measurements. Against 3 measured activation energies of hydrides' and HCl's sticking on Si(001) and Ge(001), with zero-point terms added and the lowest of our mechanisms for each, r²SCAN+rVV10 was off by 0.33 eV on average (98% of their mean size), and too low in each. On the same structures the error was 0.26 eV (77%) in HSE06-D3(BJ), 0.21 eV (62%) in rev-vdW-DF2, 0.19 eV (57%) in RPBE. An apparent activation energy of sticking is only a rough measure of the saddle's energy from the gas. RPBE has no dispersion term, so can put a state that dispersion binds, as it does a large adsorbed molecule, far too high. The methods' agreement is therefore also counted without it. A value “on a cluster” is a hybrid's on the slab, corrected to the named method on a cluster that is cut from it, and so isn't independent of that hybrid's."], "members": [{"member": "(001)-2×1, at the two atoms of one dimer (bare Ge and bare Ge)", "note": "Its own record lists a doubt.", "r²SCAN+rVV10": 0.16, "HSE06-D3(BJ)": 0.16, "rev-vdW-DF2": 0.26, "RPBE": 0.33, "ωB97M-V on a cluster": 0.29}, {"member": "(110), at two bonded surface atoms (bare Ge and bare Ge)", "r²SCAN+rVV10": 0.25, "HSE06-D3(BJ)": 0.25, "rev-vdW-DF2": 0.36, "RPBE": 0.63, "ωB97M-V on a cluster": 0.36}], "agreement": {"margin": 0.03, "all methods but RPBE and ωB97M-V on a cluster": {"on_each_member's_sign": {"agree": 2, "disagree": 0}, "on_each_pair's_order": {"agree": 1, "disagree": 0}}, "all methods": {"on_each_member's_sign": {"agree": 2, "disagree": 0}, "on_each_pair's_order": {"agree": 1, "disagree": 0}}, "HSE06-D3(BJ) against r²SCAN+rVV10": {"on_each_member's_sign": {"agree": 2, "disagree": 0}, "on_each_pair's_order": {"agree": 1, "disagree": 0}, "mean_difference": 0.0, "mean_absolute_difference_as_percent_of_the_mean_size": 0.0, "mean_absolute_difference_in_changes_between_members_as_percent_of_their_mean_size": 0.0}, "rev-vdW-DF2 against r²SCAN+rVV10": {"on_each_member's_sign": {"agree": 2, "disagree": 0}, "on_each_pair's_order": {"agree": 1, "disagree": 0}, "mean_difference": 0.105, "mean_absolute_difference_as_percent_of_the_mean_size": 51.2, "mean_absolute_difference_in_changes_between_members_as_percent_of_their_mean_size": 11.1}, "RPBE against r²SCAN+rVV10": {"on_each_member's_sign": {"agree": 2, "disagree": 0}, "on_each_pair's_order": {"agree": 1, "disagree": 0}, "mean_difference": 0.275, "mean_absolute_difference_as_percent_of_the_mean_size": 134.1, "mean_absolute_difference_in_changes_between_members_as_percent_of_their_mean_size": 233.3}, "ωB97M-V on a cluster against r²SCAN+rVV10": {"on_each_member's_sign": {"agree": 2, "disagree": 0}, "on_each_pair's_order": {"agree": 1, "disagree": 0}, "mean_difference": 0.12, "mean_absolute_difference_as_percent_of_the_mean_size": 58.5, "mean_absolute_difference_in_changes_between_members_as_percent_of_their_mean_size": 22.2}}}, {"quantity": "the saddle's energy from the gas, in eV", "methods_and_checks": ["Plane-wave PAW DFT on slabs in the DFT code, with no zero-point terms. A learned potential proposed the structures, r²SCAN+rVV10 converged them, and any other method is a single point on those. This sort of step missed our check against measurements. Against 3 measured activation energies of hydrides' and HCl's sticking on Si(001) and Ge(001), with zero-point terms added and the lowest of our mechanisms for each, r²SCAN+rVV10 was off by 0.33 eV on average (98% of their mean size), and too low in each. On the same structures the error was 0.26 eV (77%) in HSE06-D3(BJ), 0.21 eV (62%) in rev-vdW-DF2, 0.19 eV (57%) in RPBE. An apparent activation energy of sticking is only a rough measure of the saddle's energy from the gas. RPBE has no dispersion term, so can put a state that dispersion binds, as it does a large adsorbed molecule, far too high. The methods' agreement is therefore also counted without it. A value “on a cluster” is a hybrid's on the slab, corrected to the named method on a cluster that is cut from it, and so isn't independent of that hybrid's."], "members": [{"member": "(001)-2×1, at the two atoms of one dimer (bare Ge and bare Ge)", "note": "Its own record lists a doubt.", "r²SCAN+rVV10": -0.32, "HSE06-D3(BJ)": -0.46, "rev-vdW-DF2": -0.18, "RPBE": 0.33, "ωB97M-V on a cluster": -0.3}, {"member": "(110), at two bonded surface atoms (bare Ge and bare Ge)", "r²SCAN+rVV10": -0.19, "HSE06-D3(BJ)": -0.36, "rev-vdW-DF2": -0.01, "RPBE": 0.63, "ωB97M-V on a cluster": -0.2}], "agreement": {"margin": 0.03, "all methods but RPBE and ωB97M-V on a cluster": {"on_each_member's_sign": {"agree": 1, "disagree": 0, "too_close_to_tell": 1}, "on_each_pair's_order": {"agree": 1, "disagree": 0}}, "all methods": {"on_each_member's_sign": {"agree": 0, "disagree": 2}, "on_each_pair's_order": {"agree": 1, "disagree": 0}}, "HSE06-D3(BJ) against r²SCAN+rVV10": {"on_each_member's_sign": {"agree": 2, "disagree": 0}, "on_each_pair's_order": {"agree": 1, "disagree": 0}, "mean_difference": -0.155, "mean_absolute_difference_as_percent_of_the_mean_size": 60.8, "mean_absolute_difference_in_changes_between_members_as_percent_of_their_mean_size": 23.1}, "rev-vdW-DF2 against r²SCAN+rVV10": {"on_each_member's_sign": {"agree": 1, "disagree": 0, "too_close_to_tell": 1}, "on_each_pair's_order": {"agree": 1, "disagree": 0}, "mean_difference": 0.16, "mean_absolute_difference_as_percent_of_the_mean_size": 62.7, "mean_absolute_difference_in_changes_between_members_as_percent_of_their_mean_size": 30.8}, "RPBE against r²SCAN+rVV10": {"on_each_member's_sign": {"agree": 0, "disagree": 2}, "on_each_pair's_order": {"agree": 1, "disagree": 0}, "mean_difference": 0.735, "mean_absolute_difference_as_percent_of_the_mean_size": 288.2, "mean_absolute_difference_in_changes_between_members_as_percent_of_their_mean_size": 130.8}, "ωB97M-V on a cluster against r²SCAN+rVV10": {"on_each_member's_sign": {"agree": 2, "disagree": 0}, "on_each_pair's_order": {"agree": 1, "disagree": 0}, "mean_difference": 0.005, "mean_absolute_difference_as_percent_of_the_mean_size": 5.9, "mean_absolute_difference_in_changes_between_members_as_percent_of_their_mean_size": 23.1}}}, {"quantity": "the adsorption energy, in eV", "methods_and_checks": ["Plane-wave PAW DFT on slabs in the DFT code, with no zero-point terms. A learned potential proposed the structures, r²SCAN+rVV10 converged them, and any other method is a single point on those. This sort of step missed our check against measurements. Against 3 measured activation energies of hydrides' and HCl's sticking on Si(001) and Ge(001), with zero-point terms added and the lowest of our mechanisms for each, r²SCAN+rVV10 was off by 0.33 eV on average (98% of their mean size), and too low in each. On the same structures the error was 0.26 eV (77%) in HSE06-D3(BJ), 0.21 eV (62%) in rev-vdW-DF2, 0.19 eV (57%) in RPBE. An apparent activation energy of sticking is only a rough measure of the saddle's energy from the gas. RPBE has no dispersion term, so can put a state that dispersion binds, as it does a large adsorbed molecule, far too high. The methods' agreement is therefore also counted without it. A value “on a cluster” is a hybrid's on the slab, corrected to the named method on a cluster that is cut from it, and so isn't independent of that hybrid's."], "members": [{"member": "(001)-2×1, at the two atoms of one dimer (bare Ge and bare Ge)", "note": "Its own record lists a doubt.", "r²SCAN+rVV10": -0.47, "HSE06-D3(BJ)": -0.62, "rev-vdW-DF2": -0.43, "RPBE": 0.04, "ωB97M-V on a cluster": -0.59}, {"member": "(110), at two bonded surface atoms (bare Ge and bare Ge)", "r²SCAN+rVV10": -0.44, "HSE06-D3(BJ)": -0.61, "rev-vdW-DF2": -0.37, "RPBE": 0.23, "ωB97M-V on a cluster": -0.57}], "agreement": {"margin": 0.03, "all methods but RPBE and ωB97M-V on a cluster": {"on_each_member's_sign": {"agree": 2, "disagree": 0}, "on_each_pair's_order": {"agree": 0, "disagree": 0, "too_close_to_tell": 1}}, "all methods": {"on_each_member's_sign": {"agree": 0, "disagree": 2}, "on_each_pair's_order": {"agree": 0, "disagree": 0, "too_close_to_tell": 1}}, "HSE06-D3(BJ) against r²SCAN+rVV10": {"on_each_member's_sign": {"agree": 2, "disagree": 0}, "on_each_pair's_order": {"agree": 0, "disagree": 0, "too_close_to_tell": 1}, "mean_difference": -0.16, "mean_absolute_difference_as_percent_of_the_mean_size": 35.2, "mean_absolute_difference_in_changes_between_members_as_percent_of_their_mean_size": null}, "rev-vdW-DF2 against r²SCAN+rVV10": {"on_each_member's_sign": {"agree": 2, "disagree": 0}, "on_each_pair's_order": {"agree": 0, "disagree": 0, "too_close_to_tell": 1}, "mean_difference": 0.055, "mean_absolute_difference_as_percent_of_the_mean_size": 12.1, "mean_absolute_difference_in_changes_between_members_as_percent_of_their_mean_size": null}, "RPBE against r²SCAN+rVV10": {"on_each_member's_sign": {"agree": 0, "disagree": 2}, "on_each_pair's_order": {"agree": 0, "disagree": 0, "too_close_to_tell": 1}, "mean_difference": 0.59, "mean_absolute_difference_as_percent_of_the_mean_size": 129.7, "mean_absolute_difference_in_changes_between_members_as_percent_of_their_mean_size": null}, "ωB97M-V on a cluster against r²SCAN+rVV10": {"on_each_member's_sign": {"agree": 2, "disagree": 0}, "on_each_pair's_order": {"agree": 0, "disagree": 0, "too_close_to_tell": 1}, "mean_difference": -0.125, "mean_absolute_difference_as_percent_of_the_mean_size": 27.5, "mean_absolute_difference_in_changes_between_members_as_percent_of_their_mean_size": null}}}, {"quantity": "the reaction energy, in eV", "methods_and_checks": ["Plane-wave PAW DFT on slabs in the DFT code, with no zero-point terms. A learned potential proposed the structures, r²SCAN+rVV10 converged them, and any other method is a single point on those. This sort of step missed our check against measurements. Against 3 measured activation energies of hydrides' and HCl's sticking on Si(001) and Ge(001), with zero-point terms added and the lowest of our mechanisms for each, r²SCAN+rVV10 was off by 0.33 eV on average (98% of their mean size), and too low in each. On the same structures the error was 0.26 eV (77%) in HSE06-D3(BJ), 0.21 eV (62%) in rev-vdW-DF2, 0.19 eV (57%) in RPBE. An apparent activation energy of sticking is only a rough measure of the saddle's energy from the gas. RPBE has no dispersion term, so can put a state that dispersion binds, as it does a large adsorbed molecule, far too high. The methods' agreement is therefore also counted without it. A value “on a cluster” is a hybrid's on the slab, corrected to the named method on a cluster that is cut from it, and so isn't independent of that hybrid's."], "members": [{"member": "(001)-2×1, at the two atoms of one dimer (bare Ge and bare Ge)", "note": "Its own record lists a doubt. In RPBE another of its products lies lower.", "r²SCAN+rVV10": -1.92, "HSE06-D3(BJ)": -2.16, "rev-vdW-DF2": -1.57, "RPBE": -0.87}, {"member": "(110), at two bonded surface atoms (bare Ge and bare Ge)", "r²SCAN+rVV10": -1.84, "HSE06-D3(BJ)": -2.11, "rev-vdW-DF2": -1.47, "RPBE": -0.65, "ωB97M-V on a cluster": -2.01}], "agreement": {"margin": 0.03, "all methods but RPBE and ωB97M-V on a cluster": {"on_each_member's_sign": {"agree": 2, "disagree": 0}, "on_each_pair's_order": {"agree": 1, "disagree": 0}}, "all methods": {"on_each_member's_sign": {"agree": 2, "disagree": 0}, "on_each_pair's_order": {"agree": 1, "disagree": 0}}, "HSE06-D3(BJ) against r²SCAN+rVV10": {"on_each_member's_sign": {"agree": 2, "disagree": 0}, "on_each_pair's_order": {"agree": 1, "disagree": 0}, "mean_difference": -0.255, "mean_absolute_difference_as_percent_of_the_mean_size": 13.6, "mean_absolute_difference_in_changes_between_members_as_percent_of_their_mean_size": 37.5}, "rev-vdW-DF2 against r²SCAN+rVV10": {"on_each_member's_sign": {"agree": 2, "disagree": 0}, "on_each_pair's_order": {"agree": 1, "disagree": 0}, "mean_difference": 0.36, "mean_absolute_difference_as_percent_of_the_mean_size": 19.1, "mean_absolute_difference_in_changes_between_members_as_percent_of_their_mean_size": 25.0}, "RPBE against r²SCAN+rVV10": {"on_each_member's_sign": {"agree": 2, "disagree": 0}, "on_each_pair's_order": {"agree": 1, "disagree": 0}, "mean_difference": 1.12, "mean_absolute_difference_as_percent_of_the_mean_size": 59.6, "mean_absolute_difference_in_changes_between_members_as_percent_of_their_mean_size": 175.0}}}]}